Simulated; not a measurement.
{"formula": "K3(BF4)F2", "space_group": "Cmc2_1", "property": "electric field gradients and quadrupole couplings", "method": {"name": "r²SCAN", "program": "dft", "known_error": "In our tests on 74 crystals, 83 quadrupole couplings of various elements lay typically 10% from the measured ones, and within 25% four times in five, though small ones can be far off."}, "notes": ["The gradients are for atoms at rest. Vzz is the tensor's principal value of largest size. A coupling is the size of eQVzz/h, for the isotope's tabulated quadrupole moment Q (Stone, IAEA, INDC(NDS)-0833, 2021). A site's number counts its element's sites in the structure's order.", "The remaining notes are on the crystal's structure and ground state.", "The gap of a halide in r²SCAN is typically 25 to 35% too narrow, by our tests."], "caution": "Some of these results are doubtful; see the notes after them.", "values": {"sites": {"K1": {"Vzz_1e21_V_per_m2": 2.64, "asymmetry": 0.29, "isotope": "39K", "quadrupole_coupling_size_MHz": 3.85, "highest_NQR_line_MHz": 1.95}, "K2": {"Vzz_1e21_V_per_m2": 2.48, "asymmetry": 0.9, "isotope": "39K", "quadrupole_coupling_size_MHz": 3.62, "highest_NQR_line_MHz": 2.04}, "B": {"Vzz_1e21_V_per_m2": -0.27, "asymmetry": 0.99, "isotope": "11B", "quadrupole_coupling_size_MHz": 0.261, "highest_NQR_line_MHz": 0.151}, "F1": {"Vzz_1e21_V_per_m2": 13.9, "asymmetry": 0.02}, "F2": {"Vzz_1e21_V_per_m2": 14.4, "asymmetry": 0.18}, "F3": {"Vzz_1e21_V_per_m2": 14.0, "asymmetry": 0.06}, "F4": {"Vzz_1e21_V_per_m2": -1.01, "asymmetry": 0.65}}}, "structure": {"cell": {"a": 11.778, "b": 8.238, "c": 6.848}, "sites": [["K", "4a", 0, 0.0435, 0], ["K", "8b", 0.2261, 0.3487, 0.1087], ["B", "4a", 0, 0.3627, 0.6855], ["F", "4a", 0, 0.2807, 0.509], ["F", "4a", 0, 0.4703, 0.1559], ["F", "8b", 0.0971, 0.316, 0.7931], ["F", "8b", 0.1617, 0.0718, 0.2708]], "relaxed_in": "r²SCAN", "starting_structure": "a calculated one from the Alexandria database"}, "ground_state": {"method": "r²SCAN", "program": "dft", "energy_above_hull_meV_per_atom": 62, "magnetic_order": "none"}, "notes_on_the_results": {"notes": ["By Löwdin's projections, B's p orbital along the axis of Vzz holds 0.52 electrons, and the two across it 0.52 each on average. These counts move charge from anions to cations, so they compare only between sites with like neighbours, and to about 0.03 electron. In our tests an imbalance of under 0.2 electron followed the gradient poorly.", "Where the asymmetry is near 1, Vzz's sign and axis say little."]}, "run_times": {"this_property": ["r²SCAN single point with electric field gradients (20 atoms, 128 k-points): 16 s on 4 vCPUs (AMD EPYC).", "r²SCAN single point (20 atoms, 128 k-points): 24 s on 4 vCPUs (AMD EPYC).", "Together these used 2.7 vCPU-minutes."]}}